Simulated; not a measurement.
{"formula": "RbCuPdF5", "space_group": "Pnma", "property": "infrared spectrum", "method": {"name": "r²SCAN, from the harmonic vibrations at Γ and the Born charges, with those charges from Berry phases, and with the electronic permittivity in HSE06", "program": "dft", "known_error": "In our tests of r²SCAN on 200 measured infrared and Raman lines of 41 crystals, half of the frequencies were within 1.6% and nine in ten within 7%, soft ones worst, but no intensity was compared with a measurement; none of those tests was on a magnet."}, "notes": ["In our tests HSE06's electronic permittivity was 5% below the measured one in MnO, and 7 to 25% below PBEsol+U's in four oxides.", "By symmetry, the optical modes are 12Ag + 9B1g + 12B2g + 9B3g, seen in Raman spectra alone; 14B1u + 11B2u + 14B3u, seen in infrared spectra alone; and 12Au, seen in neither.", "Only a few kinds of bond are examined in naming a mode's motion, so it may also stretch others.", "The lines are at their harmonic, transverse frequencies. Stability away from Γ wasn't calculated. Intensities are areas, averaged over directions and for a mole of the formula as it's written. A relative one has the largest as 100, and is null where symmetry forbids the line. Brackets give the direction of the field that is absorbed. Only the main shares of the kinetic energy are given.", "The remaining notes are on the crystal's structure and ground state.", "r²SCAN can choose the wrong magnetic order, or give one to a crystal that really has none."], "caution": "The crystal's structure or ground state is in some doubt; see the notes after the results.", "values": {"infrared_active_lines": 39, "strongest_line_cm-1": 485, "its_intensity_km_per_mol": 589, "total_intensity_km_per_mol": 1456, "highest_polar_longitudinal_frequency_cm-1": 579, "lines": [{"frequency_cm-1": 39, "symmetry": "Ag", "relative_intensity": null, "raman_active": true, "kinetic_energy": "Pd 44%, F 33%, Rb 23%"}, {"frequency_cm-1": 46, "symmetry": "B1u (∥ c)", "relative_intensity": 0, "raman_active": false, "kinetic_energy": "F 41%, Cu 33%, Rb 20%"}, {"frequency_cm-1": 47, "symmetry": "Au", "relative_intensity": null, "raman_active": false, "kinetic_energy": "F 44%, Rb 38%, Cu 18%"}, {"frequency_cm-1": 55, "symmetry": "B1g", "relative_intensity": null, "raman_active": true, "kinetic_energy": "Pd 36%, F 34%, Rb 30%"}, {"frequency_cm-1": 63, "symmetry": "Ag", "relative_intensity": null, "raman_active": true, "kinetic_energy": "Rb 84%"}, {"frequency_cm-1": 67, "symmetry": "B3u (∥ a)", "relative_intensity": 0, "raman_active": false, "kinetic_energy": "Rb 92%"}, {"frequency_cm-1": 68, "symmetry": "B1u (∥ c)", "relative_intensity": 3, "raman_active": false, "kinetic_energy": "Rb 74%"}, {"frequency_cm-1": 68, "symmetry": "B2g", "relative_intensity": null, "raman_active": true, "kinetic_energy": "Rb 95%"}, {"frequency_cm-1": 75, "symmetry": "Ag", "relative_intensity": null, "raman_active": true, "kinetic_energy": "Rb 81%"}, {"frequency_cm-1": 78, "symmetry": "B3u (∥ a)", "relative_intensity": 3, "raman_active": false, "kinetic_energy": "Rb 73%"}, {"frequency_cm-1": 78, "symmetry": "Au", "relative_intensity": null, "raman_active": false, "kinetic_energy": "F 40%, Pd 34%, Rb 25%"}, {"frequency_cm-1": 80, "symmetry": "B2g", "relative_intensity": null, "raman_active": true, "kinetic_energy": "Rb 69%, Pd 17%"}, {"frequency_cm-1": 81, "symmetry": "B3g", "relative_intensity": null, "raman_active": true, "kinetic_energy": "Rb 94%"}, {"frequency_cm-1": 85, "symmetry": "B3g", "relative_intensity": null, "raman_active": true, "kinetic_energy": "F 52%, Pd 48%"}, {"frequency_cm-1": 87, "symmetry": "B1u (∥ c)", "relative_intensity": 0, "raman_active": false, "kinetic_energy": "Pd 58%, F 25%"}, {"frequency_cm-1": 88, "symmetry": "B3u (∥ a)", "relative_intensity": 0, "raman_active": false, "kinetic_energy": "Pd 42%, F 40%"}, {"frequency_cm-1": 89, "symmetry": "B2u (∥ b)", "relative_intensity": 3, "raman_active": false, "kinetic_energy": "Rb 48%, F 30%"}, {"frequency_cm-1": 93, "symmetry": "B2g", "relative_intensity": null, "raman_active": true, "kinetic_energy": "Pd 57%, F 25%, Rb 19%"}, {"frequency_cm-1": 94, "symmetry": "Au", "relative_intensity": null, "raman_active": false, "kinetic_energy": "Cu 32%, Rb 30%, F 24%"}, {"frequency_cm-1": 95, "symmetry": "B1g", "relative_intensity": null, "raman_active": true, "kinetic_energy": "F 50%, Rb 47%"}, {"frequency_cm-1": 99, "symmetry": "B1u (∥ c)", "relative_intensity": 0, "raman_active": false, "kinetic_energy": "Rb 68%, F 23%"}, {"frequency_cm-1": 104, "symmetry": "B2u (∥ b)", "relative_intensity": 0, "raman_active": false, "kinetic_energy": "F 52%, Cu 25%, Rb 22%"}, {"frequency_cm-1": 104, "symmetry": "Ag", "relative_intensity": null, "raman_active": true, "kinetic_energy": "Pd 61%, F 31%"}, {"frequency_cm-1": 105, "symmetry": "B3u (∥ a)", "relative_intensity": 0, "raman_active": false, "kinetic_energy": "F 53%, Cu 42%"}, {"frequency_cm-1": 109, "symmetry": "B2g", "relative_intensity": null, "raman_active": true, "kinetic_energy": "F 60%, Pd 29%"}, {"frequency_cm-1": 114, "symmetry": "B2u (∥ b)", "relative_intensity": 2, "raman_active": false, "kinetic_energy": "F 52%, Cu 40%"}, {"frequency_cm-1": 130, "symmetry": "B1g", "relative_intensity": null, "raman_active": true, "kinetic_energy": "F 57%, Rb 22%, Pd 20%"}, {"frequency_cm-1": 134, "symmetry": "Au", "relative_intensity": null, "raman_active": false, "kinetic_energy": "Cu 77%, F 17%"}, {"frequency_cm-1": 134, "symmetry": "B3g", "relative_intensity": null, "raman_active": true, "kinetic_energy": "F 83%"}, {"frequency_cm-1": 138, "symmetry": "Ag", "relative_intensity": null, "raman_active": true, "kinetic_energy": "F 91%"}, {"frequency_cm-1": 139, "symmetry": "B2g", "relative_intensity": null, "raman_active": true, "kinetic_energy": "F 66%, Pd 32%"}, {"frequency_cm-1": 146, "symmetry": "B3u (∥ a)", "relative_intensity": 0, "raman_active": false, "kinetic_energy": "F 41%, Pd 32%, Cu 27%"}, {"frequency_cm-1": 149, "symmetry": "B2u (∥ b)", "relative_intensity": 0, "raman_active": false, "kinetic_energy": "Cu 69%, F 24%"}, {"frequency_cm-1": 152, "symmetry": "Au", "relative_intensity": null, "raman_active": false, "kinetic_energy": "F 58%, Cu 39%"}, {"frequency_cm-1": 153, "symmetry": "B1u (∥ c)", "relative_intensity": 0, "raman_active": false, "kinetic_energy": "F 44%, Pd 28%, Cu 27%"}, {"frequency_cm-1": 163, "symmetry": "B1g", "relative_intensity": null, "raman_active": true, "kinetic_energy": "F 97%"}, {"frequency_cm-1": 164, "symmetry": "B2g", "relative_intensity": null, "raman_active": true, "kinetic_energy": "F 79%, Pd 18%"}, {"frequency_cm-1": 166, "symmetry": "B3g", "relative_intensity": null, "raman_active": true, "kinetic_energy": "F 95%"}, {"frequency_cm-1": 170, "symmetry": "Au", "relative_intensity": null, "raman_active": false, "kinetic_energy": "F 53%, Cu 36%"}, {"frequency_cm-1": 172, "symmetry": "Ag", "relative_intensity": null, "raman_active": true, "kinetic_energy": "F 75%, Pd 25%"}, {"frequency_cm-1": 176, "symmetry": "B3u (∥ a)", "relative_intensity": 3, "raman_active": false, "kinetic_energy": "F 57%, Pd 32%"}, {"frequency_cm-1": 181, "symmetry": "B1u (∥ c)", "relative_intensity": 0, "raman_active": false, "kinetic_energy": "F 74%"}, {"frequency_cm-1": 182, "symmetry": "B2u (∥ b)", "relative_intensity": 5, "raman_active": false, "kinetic_energy": "Cu 45%, F 41%"}, {"frequency_cm-1": 189, "symmetry": "Ag", "relative_intensity": null, "raman_active": true, "kinetic_energy": "F 98%"}, {"frequency_cm-1": 195, "symmetry": "B2u (∥ b)", "relative_intensity": 0, "raman_active": false, "kinetic_energy": "F 74%, Cu 23%"}, {"frequency_cm-1": 196, "symmetry": "Au", "relative_intensity": null, "raman_active": false, "kinetic_energy": "F 57%, Cu 40%", "motion": "stretches Cu–F"}, {"frequency_cm-1": 200, "symmetry": "B2g", "relative_intensity": null, "raman_active": true, "kinetic_energy": "F 89%"}, {"frequency_cm-1": 201, "symmetry": "B1u (∥ c)", "relative_intensity": 14, "raman_active": false, "kinetic_energy": "Cu 60%, F 35%"}, {"frequency_cm-1": 204, "symmetry": "B3u (∥ a)", "relative_intensity": 2, "raman_active": false, "kinetic_energy": "F 61%, Cu 37%"}, {"frequency_cm-1": 226, "symmetry": "B1u (∥ c)", "relative_intensity": 0, "raman_active": false, "kinetic_energy": "F 89%"}, {"frequency_cm-1": 226, "symmetry": "B2g", "relative_intensity": null, "raman_active": true, "kinetic_energy": "F 97%"}, {"frequency_cm-1": 228, "symmetry": "B3g", "relative_intensity": null, "raman_active": true, "kinetic_energy": "F 96%"}, {"frequency_cm-1": 231, "symmetry": "B3u (∥ a)", "relative_intensity": 0, "raman_active": false, "kinetic_energy": "F 64%, Cu 28%"}, {"frequency_cm-1": 231, "symmetry": "B1g", "relative_intensity": null, "raman_active": true, "kinetic_energy": "F 93%"}, {"frequency_cm-1": 237, "symmetry": "B1u (∥ c)", "relative_intensity": 0, "raman_active": false, "kinetic_energy": "F 80%"}, {"frequency_cm-1": 241, "symmetry": "B3u (∥ a)", "relative_intensity": 3, "raman_active": false, "kinetic_energy": "F 78%"}, {"frequency_cm-1": 244, "symmetry": "Ag", "relative_intensity": null, "raman_active": true, "kinetic_energy": "F 93%"}, {"frequency_cm-1": 251, "symmetry": "B2u (∥ b)", "relative_intensity": 2, "raman_active": false, "kinetic_energy": "F 81%"}, {"frequency_cm-1": 255, "symmetry": "Au", "relative_intensity": null, "raman_active": false, "kinetic_energy": "F 88%"}, {"frequency_cm-1": 266, "symmetry": "Ag", "relative_intensity": null, "raman_active": true, "kinetic_energy": "F 92%"}, {"frequency_cm-1": 267, "symmetry": "B3u (∥ a)", "relative_intensity": 2, "raman_active": false, "kinetic_energy": "F 85%"}, {"frequency_cm-1": 272, "symmetry": "B2g", "relative_intensity": null, "raman_active": true, "kinetic_energy": "F 93%"}, {"frequency_cm-1": 273, "symmetry": "B3g", "relative_intensity": null, "raman_active": true, "kinetic_energy": "F 98%", "motion": "stretches Cu–F"}, {"frequency_cm-1": 274, "symmetry": "B1u (∥ c)", "relative_intensity": 0, "raman_active": false, "kinetic_energy": "F 80%"}, {"frequency_cm-1": 276, "symmetry": "B1g", "relative_intensity": null, "raman_active": true, "kinetic_energy": "F 98%", "motion": "stretches Cu–F"}, {"frequency_cm-1": 341, "symmetry": "Ag", "relative_intensity": null, "raman_active": true, "kinetic_energy": "F 98%"}, {"frequency_cm-1": 344, "symmetry": "B2g", "relative_intensity": null, "raman_active": true, "kinetic_energy": "F 96%"}, {"frequency_cm-1": 358, "symmetry": "B1u (∥ c)", "relative_intensity": 10, "raman_active": false, "kinetic_energy": "Cu 59%, F 39%", "motion": "stretches Cu–F"}, {"frequency_cm-1": 364, "symmetry": "B3u (∥ a)", "relative_intensity": 4, "raman_active": false, "kinetic_energy": "F 51%, Cu 48%", "motion": "stretches Cu–F"}, {"frequency_cm-1": 379, "symmetry": "Au", "relative_intensity": null, "raman_active": false, "kinetic_energy": "F 74%, Cu 23%", "motion": "stretches Cu–F"}, {"frequency_cm-1": 380, "symmetry": "B3g", "relative_intensity": null, "raman_active": true, "kinetic_energy": "F 98%", "motion": "stretches Cu–F and Pd–F"}, {"frequency_cm-1": 387, "symmetry": "B2u (∥ b)", "relative_intensity": 0, "raman_active": false, "kinetic_energy": "F 70%, Cu 25%", "motion": "stretches Cu–F"}, {"frequency_cm-1": 390, "symmetry": "B1u (∥ c)", "relative_intensity": 0, "raman_active": false, "kinetic_energy": "F 65%, Cu 31%", "motion": "stretches Cu–F"}, {"frequency_cm-1": 393, "symmetry": "B3u (∥ a)", "relative_intensity": 15, "raman_active": false, "kinetic_energy": "F 60%, Cu 37%", "motion": "stretches Cu–F"}, {"frequency_cm-1": 396, "symmetry": "B1g", "relative_intensity": null, "raman_active": true, "kinetic_energy": "F 92%", "motion": "stretches Pd–F and Cu–F"}, {"frequency_cm-1": 436, "symmetry": "B1g", "relative_intensity": null, "raman_active": true, "kinetic_energy": "F 94%", "motion": "stretches Cu–F and Pd–F"}, {"frequency_cm-1": 449, "symmetry": "Au", "relative_intensity": null, "raman_active": false, "kinetic_energy": "F 86%", "motion": "stretches Cu–F and Pd–F"}, {"frequency_cm-1": 466, "symmetry": "B2g", "relative_intensity": null, "raman_active": true, "kinetic_energy": "F 100%", "motion": "stretches Pd–F"}, {"frequency_cm-1": 468, "symmetry": "B2u (∥ b)", "relative_intensity": 0, "raman_active": false, "kinetic_energy": "F 93%", "motion": "stretches Pd–F and Cu–F"}, {"frequency_cm-1": 475, "symmetry": "Ag", "relative_intensity": null, "raman_active": true, "kinetic_energy": "F 81%, Pd 19%", "motion": "stretches Pd–F"}, {"frequency_cm-1": 485, "symmetry": "B2u (∥ b)", "relative_intensity": 100, "raman_active": false, "kinetic_energy": "F 75%", "motion": "stretches Cu–F"}, {"frequency_cm-1": 487, "symmetry": "B3g", "relative_intensity": null, "raman_active": true, "kinetic_energy": "F 75%, Pd 25%", "motion": "stretches Pd–F"}, {"frequency_cm-1": 498, "symmetry": "B1u (∥ c)", "relative_intensity": 44, "raman_active": false, "kinetic_energy": "F 83%", "motion": "stretches Pd–F and Cu–F"}, {"frequency_cm-1": 505, "symmetry": "Au", "relative_intensity": null, "raman_active": false, "kinetic_energy": "F 83%, Cu 16%", "motion": "stretches Cu–F"}, {"frequency_cm-1": 508, "symmetry": "B3g", "relative_intensity": null, "raman_active": true, "kinetic_energy": "F 98%", "motion": "stretches Cu–F and Pd–F"}, {"frequency_cm-1": 510, "symmetry": "B3u (∥ a)", "relative_intensity": 4, "raman_active": false, "kinetic_energy": "F 92%", "motion": "stretches Pd–F and Cu–F"}, {"frequency_cm-1": 515, "symmetry": "Ag", "relative_intensity": null, "raman_active": true, "kinetic_energy": "F 91%", "motion": "stretches Pd–F"}, {"frequency_cm-1": 515, "symmetry": "B1u (∥ c)", "relative_intensity": 16, "raman_active": false, "kinetic_energy": "F 87%", "motion": "stretches Pd–F"}, {"frequency_cm-1": 518, "symmetry": "B2u (∥ b)", "relative_intensity": 1, "raman_active": false, "kinetic_energy": "F 80%", "motion": "stretches Cu–F"}, {"frequency_cm-1": 520, "symmetry": "Au", "relative_intensity": null, "raman_active": false, "kinetic_energy": "F 78%, Pd 21%", "motion": "stretches Pd–F"}, {"frequency_cm-1": 527, "symmetry": "B3u (∥ a)", "relative_intensity": 4, "raman_active": false, "kinetic_energy": "F 79%, Pd 21%", "motion": "stretches Pd–F"}, {"frequency_cm-1": 550, "symmetry": "B2g", "relative_intensity": null, "raman_active": true, "kinetic_energy": "F 79%, Pd 21%", "motion": "stretches Pd–F"}, {"frequency_cm-1": 552, "symmetry": "B1g", "relative_intensity": null, "raman_active": true, "kinetic_energy": "F 84%, Pd 16%", "motion": "stretches Pd–F and Cu–F"}]}, "structure": {"cell": {"a": 6.243, "b": 7.164, "c": 10.801}, "sites": [["Rb", "4c", 0.0292, 0.25, 0.3509], ["Cu", "4a", 0, 0, 0], ["Pd", "4c", 0.1958, 0.25, 0.6989], ["F", "4c", 0.0315, 0.25, 0.0615], ["F", "8d", 0.1659, 0.0501, 0.8218], ["F", "8d", 0.2205, 0.056, 0.567]], "relaxed_in": "r²SCAN", "starting_structure": "a calculated one from the Materials Project"}, "ground_state": {"method": "r²SCAN", "program": "dft", "energy_above_hull_meV_per_atom": 11, "magnetic_order": "antiferromagnetic"}, "notes_on_the_results": {"notes": ["The Born charges, as means over directions and each element's atoms, are 1.30 for Rb, 2.22 for Cu, 1.66 for Pd and −1.04 for F. A line's dipole needn't follow from the mean Born charges, since their principal values run from 1.84 to 2.64 for Cu, from 0.50 to 2.40 for Pd and from −1.83 to −0.51 for F.", "The remaining notes are on the crystal's structure and ground state.", "Without a U, the gap in r²SCAN of a compound with moments on an open d shell can be several times too narrow."]}, "run_times": {"this_property": ["r²SCAN finite-difference Γ-point phonons with their ground state (32 atoms, 90 k-points, spin-polarised): 63 min on 16 vCPUs (Intel Xeon).", "r²SCAN single point with Berry-phase polarisation, 28 runs (32 atoms, 144 k-points, spin-polarised): 2.0 to 8.4 min each on 16 vCPUs (Intel Xeon), summing to 99 min.", "HSE06 single point (32 atoms, 18 k-points, spin-polarised): 2.4 min on 16 vCPUs (Intel Xeon).", "HSE06 DFPT permittivity and Born charges with their ground state (32 atoms, 18 k-points, further k-points of its own for the field's response, spin-polarised): 32 min on 32 vCPUs (Intel Xeon).", "Together these used 61 vCPU-hours."]}}